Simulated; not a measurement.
{"formula": "Ba2Y(CO3)2F3", "space_group": "Pbcn", "property": "point defect", "of": {"defect": "Y vacancy"}, "method": {"name": "r²SCAN supercell at one k-point, searched from several starting structures in PBEsol, corrected for its size, and set against HSE06's band edges", "program": "VASP 6.6.1, with our DFT code for the band edges and the permittivity, and pydefect 0.10.1 for the correction", "known_error": "This sort of defect wasn't checked systematically, but donors' levels deeper than 0.1 eV were 0.4 eV from measured ones on average, and anion vacancies' 0.6 eV; formation energies were 0.5 eV off for Schottky and Frenkel pairs, nearly all in halides, and a like calculation of neutral oxygen vacancies was 0.8 eV off."}, "notes": ["Charges from +3 to −3 were calculated, in a supercell of 112 atoms whose images lie 11.7 Å apart. There, at one mean-value k-point, away from Γ, VASP relaxed 53 defect structures with PBEsol, and then, with r²SCAN, the best at each charge that the defect held. A relaxation stops, often at its first step in the second functional, once it is predicted to gain under 4 meV more in the first or 8 meV in the second, and that gain is counted. One that runs out of steps may have up to 50 meV left. The size correction (after Kumagai and Oba) uses a static permittivity of 7.8 to 9.8 by axis.", "Only the nearest neighbours are listed, so longer bonds may be left out.", "The remaining notes are on the crystal's structure and ground state.", "The gap in r²SCAN is typically 20 to 30% too narrow, by our tests."], "caution": "Some of these results are doubtful; see the notes after them.", "values": {"stable_charges": null, "transition_levels": null, "formation_energy_with_fermi_level_at_valence_band_top_eV": null, "formation_energy_with_fermi_level_in_mid_gap_eV": null}, "structure": {"cell": {"a": 9.467, "b": 6.96, "c": 11.805}, "sites": [["Ba", "8d", 0.1203, 0.2382, 0.0711], ["Y", "4c", 0, 0.7726, 0.25], ["C", "8d", 0.1943, 0.4795, 0.3204], ["O", "8d", 0.0894, 0.4797, 0.8862], ["O", "8d", 0.1876, 0.4562, 0.7176], ["O", "8d", 0.202, 0.1197, 0.8552], ["F", "4c", 0, 0.1003, 0.25], ["F", "8d", 0.0941, 0.1504, 0.578]], "relaxed_in": "r²SCAN", "starting_structure": "a measured one from the Crystallography Open Database"}, "ground_state": {"method": "r²SCAN", "program": "our DFT code", "energy_above_hull_meV_per_atom": 0, "magnetic_order": "none"}, "notes_on_the_results": {"notes": ["The band edges are HSE06's, by our DFT code, 7.4 eV apart. Aligned by the mean electrostatic potential, HSE06's valence-band top lies 0.88 eV below r²SCAN's, and its conduction-band bottom 0.44 eV above r²SCAN's, whose gap is 6.05 eV with the supercell's settings. Unless it is said below, a deep level stays put while those edges move, so its depth changes by that edge's shift.", "The defect's levels aren't settled, since at a charge of +1, 0 and −1 a run didn't finish or didn't settle.", "The study goes on without counting those runs of the defect, so none of the numbers below is settled. That leaves no calculated state at a charge of 0 and −1, though one there may be stable. It may lie far lower, so any formation energy below may be far too high, and any charge beyond those that were calculated is a guess. As the Fermi level rises through the gap, the defect's charge goes from +1 to −2, then −3. (+1/−2) isn't settled: at a charge of 0, a state that holds its hole may be missing. The charge of +1 may not be stable at all, since the state at a charge of −1 may lie lower. (−2/−3) lies 3.09 eV above the valence-band top and 4.27 eV below the conduction-band bottom: its hole traps itself on and around one O (one with 2 Ba and 1 C neighbours). That comes from the closed shell's own orbital, counted from the band edge, which avoids the self-interaction that spreads such a carrier. This level moves with that edge, so HSE06's shift is no part of its depth.", "At a charge of −3, its 3 nearest F (at first 2.28 Å away) move about 0.7 Å outwards, and its 6 nearest O (at first 2.40 to 2.53 Å away) move by 0.2 to 0.4 Å outwards. At a charge of +1, one O atom nearby moves 2.7 Å, into the empty site, and then has 2 O at 1.45 Å. At a charge of −2 the defect has the trapped hole. 55% of its orbital is on one O, with 41% in all on two more O nearby. The first O's bond to C, of 1.27 Å, hardly changes, and its 2 bonds to Ba, of 2.66 to 2.90 Å, lengthen by 0.17 Å.", "Formation energy, not settled: 0.11 eV with the Fermi level in mid-gap (4.25 eV at the valence-band top and −10.94 eV at the conduction-band bottom), under the conditions of growth that favour the defect most, with a chemical potential, counted from the element at 0 K, of −9.83 eV for Y, in equilibrium with O₂ gas at 1000 K and 1 bar, solid BaCO₃ from the Materials Project, solid CO₂ from the Materials Project and solid Ba₄Y₃F₁₇ from the Materials Project. Under the conditions that favour it least, it costs 3.86 eV more. Where the energy is below zero, the defect would form until it had moved the Fermi level.", "At a charge of −2 the defect can capture an electron from the conduction-band bottom, which frees 4.27 eV. Its luminescence isn't settled, since its levels aren't, so these numbers are only for information. The atoms then move, by 4.1 amu^½ Å in mass-weighted distance, and give 1.29 eV to phonons, so the emission peaks at 2.99 eV. Of that relaxation, 0.44 eV is the correction for the cell's size, mostly for the ions' polarisation beyond it. The motion and its forces are only those within the cell. By the forces that set off that motion, the phonons' mean energy is 83 meV, and so the Huang–Rhys factor is 15. That makes the band 0.77 eV wide at half its height in the cold, and 0.80 eV at 300 K. The two states' parabolas cross 1.7 eV up, which is the classical barrier to capture without light. Any error in HSE06's gap passes into these energies.", "At a charge of +3, +2, +1 and −1 at least one starting structure didn't settle, or rearranged the whole cell, and is left out. At a charge of −1 or above, the vacancy's holes can bond the anions around it in many ways. So further starting structures brought those anions together, or moved one towards the empty site. The most promising new structures, if any, were also relaxed in r²SCAN, and count where it finds them clearly lower. A still lower one isn't ruled out.", "These further numbers aren't settled. By r²SCAN's own states, at +1, −2 and −3, without the trapped one, (+1/−2) lies 1.47 eV above the valence-band top."]}, "run_times": {"this_property": ["Our DFT code, r²SCAN single point (56 atoms, 12 k-points): 17 s on 4 vCPUs (AMD EPYC 9R45).", "Our DFT code, HSE06 single point with band energies (56 atoms, 8 k-points, bands at 5 k-points): 6.5 min on 32 vCPUs (AMD EPYC).", "Our DFT code, r²SCAN single point with band energies (56 atoms, 45 k-points, bands at 4 k-points): 25 s on 16 vCPUs (AMD EPYC).", "Our DFT code, r²SCAN DFPT Γ-point phonons, permittivity and Born charges with their ground state (56 atoms, 12 k-points, further k-points of its own for the field's response): 4.3 min on 16 vCPUs (AMD EPYC).", "pydefect, finite-size charge corrections, 62 runs: 2 to 4 s each on 4 vCPUs, summing to 2.9 min.", "Its runs, timed or not, include those on the perfect crystal, and any on an element, but not those behind its hull of competing phases."]}}